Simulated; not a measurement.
{"formula": "AgZn3Ga3", "space_group": "P6_3/m", "property": "electric field gradients and quadrupole couplings", "method": {"name": "r²SCAN", "program": "dft", "known_error": "In our tests on 74 crystals, 83 quadrupole couplings of various elements lay typically 10% from the measured ones, and within 25% four times in five, though small ones can be far off."}, "notes": ["The gradients are for atoms at rest. Vzz is the tensor's principal value of largest size. A coupling is the size of eQVzz/h, for the isotope's tabulated quadrupole moment Q (Stone, IAEA, INDC(NDS)-0833, 2021)."], "caution": "Some of these results are doubtful; see the notes after them.", "values": {"sites": {"Ag": {"Vzz_1e21_V_per_m2": -0.89, "asymmetry": 0.0}, "Zn": {"Vzz_1e21_V_per_m2": 3.64, "asymmetry": 0.17, "isotope": "67Zn", "quadrupole_coupling_size_MHz": 10.7, "highest_NQR_line_MHz": 3.2}, "Ga": {"Vzz_1e21_V_per_m2": -1.39, "asymmetry": 0.46, "Vzz_axis": "at right angles to c", "isotope": "69Ga", "quadrupole_coupling_size_MHz": 5.74, "highest_NQR_line_MHz": 2.97}}}, "structure": {"cell": {"a": 7.72, "c": 4.458}, "sites": [["Ag", "2c", "1/3", "2/3", 0.25], ["Zn", "6h", 0.5188, 0.0946, 0.25], ["Ga", "6h", 0.1074, 0.8538, 0.25]], "relaxed_in": "r²SCAN", "starting_structure": "a calculated one from the Alexandria database"}, "ground_state": {"method": "r²SCAN", "program": "dft", "energy_above_hull_meV_per_atom": 120, "magnetic_order": "none"}, "notes_on_the_results": {"notes": ["At Ga, a coarser mesh of k-points changes the gradient by 15%.", "By Löwdin's projections, Ga's p orbital along the axis of Vzz holds 0.82 electrons, and the two across it 0.76 each on average. These counts move charge from anions to cations, so they compare only between sites with like neighbours, and to about 0.03 electron. In our tests an imbalance of under 0.2 electron followed the gradient poorly.", "At Ag and Zn, a coarser mesh of k-points may change the gradient by up to a quarter, or by 0.04 × 10²¹ V/m² where it is small."]}, "run_times": {"this_property": ["r²SCAN single point with electric field gradients, 2 runs (14 atoms): 7 s (539 k-points) and 18 s (1,050 k-points) on 16 vCPUs (AMD EPYC).", "r²SCAN single point (14 atoms, 539 k-points): 10 s on 16 vCPUs (AMD EPYC).", "Together these used 9.3 vCPU-minutes."]}}